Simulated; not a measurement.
{"formula": "SrV2O4", "space_group": "Pmmn", "property": "magnetic ground state among collinear orders", "method": {"name": "r²SCAN+U (U = 1 eV on V)", "program": "dft", "known_error": "On oxides and halides with a U in our tests, it told rightly whether a magnet has a net moment or is an antiferromagnet in 158 of 184, missed measured ordered moments by 0.3 μB on average, and gave an order to 10 of 11 that really have none. Its competing phases and elements may have used one too. Put on one zero, their energies agreed within 0.13 meV per atom in nine of ten, but about one magnetic run in fifty ended in another state."}, "notes": ["The moments are spins alone, and a site's is that within a sphere whose radius is about 0.4 of its atom's shortest bond.", "A label such as V1 counts that element's sites, in the structure's order.", "In our tests on oxides, the gap in r²SCAN with a U missed measured ones by 0.5 eV on average, and was about as often too wide as too narrow."], "caution": "Some of these results are doubtful; see the notes after them.", "values": {"magnetic_order": "antiferromagnetic", "kind_of_order_is_decided_in_this_method": true, "net_moment_μB_per_formula_unit": 0.0, "site_moments_μB": {"V1": [1.48, -1.48], "V2": [1.49, -1.49]}, "list_of_orders": [{"order": "the ground state's order (spins opposed in none of the V1–V1 pairs at 2.96 Å, none of the V2–V2 pairs at 2.97 Å, all of the V1–V2 pairs at 3.01 Å and all of the V2–V2 pairs at 5.63 Å)", "energy_meV_per_magnetic_atom": -22}, {"order": "spins opposed in none of the V1–V1 pairs at 2.96 Å, none of the V2–V2 pairs at 2.97 Å, all of the V1–V2 pairs at 3.01 Å and none of the V2–V2 pairs at 5.63 Å", "energy_meV_per_magnetic_atom": -21}, {"order": "spins opposed in none of the V1–V1 pairs at 2.96 Å, all of the V2–V2 pairs at 2.97 Å, all of the V1–V2 pairs at 3.01 Å and all of the V2–V2 pairs at 5.63 Å", "energy_meV_per_magnetic_atom": -16.0}, {"order": "spins opposed in all of the V1–V1 pairs at 2.96 Å, none of the V2–V2 pairs at 2.97 Å, half of the V1–V2 pairs at 3.01 Å and all of the V2–V2 pairs at 5.63 Å", "energy_meV_per_magnetic_atom": -4.7}, {"order": "parallel spins", "energy_meV_per_magnetic_atom": 0}]}, "structure": {"origin_choice": 2, "cell": {"a": 5.91, "b": 11.706, "c": 5.219}, "sites": [["Sr", "2a", 0.25, 0.25, 0.1499], ["Sr", "2b", 0.25, 0.75, 0.4486], ["V", "4c", 0, 0, 0], ["V", "4e", 0.25, 0.0075, 0.5067], ["O", "4e", 0.25, 0.0929, 0.8407], ["O", "4e", 0.25, 0.5843, 0.1692], ["O", "8g", 0.0022, 0.5967, 0.6581]], "relaxed_in": "r²SCAN+U (U = 1 eV on V)", "starting_structure": "a guess, made by putting other elements into another crystal's structure, and relaxing or resizing it with learned potentials"}, "ground_state": {"method": "r²SCAN+U", "program": "dft", "energy_above_hull_meV_per_atom": 0}, "notes_on_the_results": {"notes": ["By their coarse meshes of k-points, the list's energies can be several meV off.", "Spins are opposed in all of the V1–V2 pairs at 2.97 Å and in all at 3.03 Å. The spins form alternating (011) layers, 2.4 Å apart.", "This is the lowest state found from 43 collinear starts. The list's distances and energies, per V, are from rougher runs with fewer k-points, on the structure relaxed from parallel spins. With the two compared states relaxed and with the full k-points, this state lies 30 meV per V below parallel spins. The list leaves out further states, from −15.5 up.", "The electrons with a U may settle in several states, and this is the lowest that a search found in this cell. A run that starts from free atoms' orbitals, with high parallel spins, ends instead in another insulating state. Before DFT's relaxation, which may have begun from a structure that a learned potential had relaxed, that lies 5 meV per atom above the lowest state that a search of the orbitals finds."]}}